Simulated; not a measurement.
{"property": "formation energy and charge levels of a defect in a 2D semiconductor or insulator", "host": "monolayer ZrSe₂ (1T)", "formula": "ZrSe2", "defect": "Sb on a site of Se", "symbol": "Sb_Se", "series": ["Atoms on a site of Se, in monolayer ZrSe₂, with what is put in changing", "Monolayers with Sb on the site of an anion, with the host changing"], "method": "Plane-wave PAW DFT in our DFT code, on a free-standing monolayer that repeats only in its plane, with no symmetry and no vibrations. r²SCAN+rVV10 made 68 rough relaxations in a cell of 36 sites at one k-point, from different sites, remade bonds, random moves and net spins, and from the lowest neutral shapes among 120 relaxations in the learned potential PET-MAD and in another. r²SCAN+rVV10 relaxed the lowest few at each charge in the main cell of 108 sites at Γ, and HSE06, which has no dispersion here, relaxed the lowest few of those, and each charge's shape at the next. r²SCAN+rVV10 also tried HSE06's lowest. rev-vdW-DF2 relaxed only r²SCAN+rVV10's lowest, or failing that HSE06's. Each of these three functionals has its own lattice, which is held. Forces were brought under 0.025 eV/Å. The charges from −2 to +2 were tried. The screened hybrid is a single point on HSE06's structure. It is r²SCAN with a share of exact exchange that follows the sheet's calculated screening, from 7% at short range to 100% at long range. Spin–orbit coupling is only in the values that name it, which are single points with any moment along the normal. Each listed charge's lowest state in the main cell was tested by our DFT code's search for lower electronic states. A charged cell is corrected to a lone defect by our own form of the dielectric-slab correction (after Komsa and others, Phys. Rev. X 4, 031044), with r²SCAN+rVV10's static polarisabilities and the far atoms' potentials. The large cell has 192 sites.", "lab_check_and_known_error": "This kind missed its lab check for levels, sites and ionisation energies, and passed it for the type of doping. The levels were measured by tunnelling in Mo and W dichalcogenides on substrates, while these sheets are free, and are themselves uncertain by 0.1 to 0.35 eV. With spin–orbit shifts added, HSE06's one-electron levels missed 21 measured depths by 0.30 eV on average (14% of the gap, against a mark of 10%), mostly by being shallower, and ordered 87% of clearly different pairs rightly. Its charge transition levels missed 12 by 0.29 eV (15%), the screened hybrid's by 0.27 (14%), and both ordered only 55% rightly. HSE06 had the measured type of doping in 24 of 26 cases, and the site, shape or spin in 10 of 14, some of them measured on thicker crystals, and two hosts' ionisation energies missed by 3% on average. Before doubtful measurements were set aside those were 25 of 29, 10 of 15 and, for three hosts, 6%. No formation energy was checked against a measurement. In r²SCAN+rVV10, and mostly in Mo and W dichalcogenides, a cell about twice as large moved formation energies and levels by 0.02 eV on average (under 1% of the mean energy or gap), though a shallow carrier's can move by 0.2. In that functional VASP repeated 49 formation energies to 0.02 eV on average (0.7% of their mean size), and 99 levels to under 0.01 eV (0.3% of the gap). In 59 cases from across this kind, a search with three times the starts found an HSE06 state that was over 0.1 eV lower (4% of a typical gap) at 10 of 195 charges, by up to 0.85 eV, though at none in a Mo or W dichalcogenide.", "definitions": "A defect counts as named while its guests stay near their sites and no other atom leaves its own by most of a bond. Other defects of the same atoms, such as swaps, weren't searched in full. Charge transition levels are thermodynamic, between the lowest shapes and spins found at each charge, and include the weakly screened energy of charging a sheet in vacuum. Of the band gaps, only the screened hybrid's and G₀W₀'s have that energy too, so a level just beyond another method's edge (a negative depth) can be inside a free sheet's gap. The screened hybrid's depths can be a few tenths of an eV too large, as its gap is mostly wider than G₀W₀'s and lacks spin–orbit coupling. A substrate or a dielectric would narrow the gap, and make donors and acceptors shallower. A carrier spreads over the cell if its mean weight on the outer half of the atoms is over 60% of that on all. A charge that is only such a carrier isn't counted, and a method that doesn't hold a charge has no value for its levels. A defect that is positive at mid-gap acts as a donor, and one that is negative as an acceptor, while a neutral one may still be a deep trap. There two charges are given where a level lies within 0.1 eV, and a neutral defect's spread carrier counts as given up. The screening length is 2π times the in-plane polarisability. One-electron levels are Kohn–Sham eigenvalues above that method's valence band, aligned by the far atoms with no charge correction. They're among the ten bands on either side of the last filled one, less those that spread over the cell. Without spin or spin–orbit coupling each holds two electrons. HSE06's solid reservoirs have r²SCAN+rVV10's cells, which are scaled to its own minimum unless they hold layers, chains or molecules. In a limit that is rich in one of the host's elements, the monolayer sets the other's, and no further compound is considered. A method in which the monolayer is unstable against its elements has no such limits. Heights count from the bent sheet, and nearest atoms are in Å from the defect's middle, with z along the normal. Moments are Hirshfeld's. A small v is a vacancy.", "notes": ["Sb_Se(+2) ended with another shape in rev-vdW-DF2 than it started with.", "Sb_Se(+1) is counted, in r²SCAN+rVV10 and the runs that start from it, with a net spin of 2 μB and another shape. There: One Sb lies 0.42 Å outwards from a site of Se, with 3 Zr at 3.11 Å. The sheet bends by 0.2 Å across the cell.", "At the charge -2, r²SCAN+rVV10 didn't hold a further electron at the defect.", "The charge +3 wasn't tried, and may be stable too."], "host_values": {"lattice_constants_Å": {"HSE06": [3.792], "r²SCAN+rVV10": [3.793], "rev-vdW-DF2": [3.777]}, "bonds_in_HSE06_Å": {"Zr–Se": [2.69]}, "band_gap_eV": {"HSE06": 1.21, "screened hybrid": 1.82, "r²SCAN+rVV10": 0.84, "rev-vdW-DF2": 0.46, "r²SCAN+rVV10 with spin–orbit coupling": 0.69, "G₀W₀ from r²SCAN, on HSE06's structure": 1.74}, "valence_band_from_the_vacuum_eV": {"HSE06": -6.18, "screened hybrid": -6.5, "r²SCAN+rVV10": -5.99, "rev-vdW-DF2": -5.76, "r²SCAN+rVV10 with spin–orbit coupling": -5.83}, "static_screening_length_in_r²SCAN+rVV10_Å": 169.1, "carriers_trapped_by_the_perfect_sheet": {"about": "In the same cells and methods, the sheet with no defect was searched for a pair of holes or of electrons that traps itself, from joined atoms and broken bonds, and in HSE06 for a single carrier, from a few distortions. A positive depth means that they are lower trapped than in the band, and a negative one that the state is metastable. No barrier to trapping was calculated, and none of this was checked against a measurement.", "states": [{"carriers": "two holes", "structure_in_HSE06": "Of the host's atoms, these have drawn together: Se–Se from 3.79 to 2.39 Å. Of the host's atoms, these have drawn apart: Se–Zr from 2.69 to 3.69 Å (×2). The sheet bends by 0.3 Å across the cell.", "transition": "(+2/0)", "above_the_valence_band_eV": {"HSE06": -0.48, "screened hybrid": -0.25, "r²SCAN+rVV10": -0.73}}]}, "formation_energy_eV_per_formula_unit": {"HSE06": -4.71, "r²SCAN+rVV10": -4.49, "rev-vdW-DF2": -3.9}}, "formation_energy_when_neutral_eV": {"from solid Sb (R-3m) and solid Se (P3_121)": {"HSE06": 2.96, "r²SCAN+rVV10": 2.91, "rev-vdW-DF2": 2.56, "r²SCAN+rVV10 in the large cell": 2.92}, "on the two limits": "They are lower bounds, since a guest's own compounds with the host's elements may form first, which can raise them by several eV.", "Zr-rich, with Sb from solid Sb (R-3m)": {"HSE06": 0.61, "r²SCAN+rVV10": 0.66, "rev-vdW-DF2": 0.61}, "Se-rich, with Sb from solid Sb (R-3m)": {"HSE06": 2.96, "r²SCAN+rVV10": 2.91, "rev-vdW-DF2": 2.56}}, "charge_with_the_Fermi_level_at_mid_gap": {"HSE06": "+1 or -1", "screened hybrid": "0 or -1", "r²SCAN+rVV10": "+1 or 0 or -1", "rev-vdW-DF2": "+1 or 0 or -1"}, "charges_stable_within_the_gap": {"HSE06": [2, 1, 0, -1], "screened hybrid": [2, 1, 0, -1]}, "charge_transition_levels": [{"transition": "(+2/+1)", "caution": "Some of these results are doubtful; see the notes after them.", "from_the_vacuum_eV": {"HSE06": -5.87, "screened hybrid": -5.88, "r²SCAN+rVV10": -5.91, "rev-vdW-DF2": -5.85, "r²SCAN+rVV10 with spin–orbit coupling": -5.91, "r²SCAN+rVV10 in the large cell": -5.95}, "above_the_valence_band_eV": {"HSE06": 0.31, "screened hybrid": 0.62, "r²SCAN+rVV10": 0.08, "rev-vdW-DF2": -0.09, "r²SCAN+rVV10 with spin–orbit coupling": -0.07, "r²SCAN+rVV10 in the large cell": 0.04}, "below_the_conduction_band_eV": {"HSE06": 0.9, "screened hybrid": 1.21, "r²SCAN+rVV10": 0.76, "rev-vdW-DF2": 0.55, "r²SCAN+rVV10 with spin–orbit coupling": 0.76, "r²SCAN+rVV10 in the large cell": 0.8}, "notes_on_the_results": {"caution": ["In rev-vdW-DF2 a carrier spreads over the cell, unlike in HSE06. At the charge +1, r²SCAN+rVV10 has another shape or spin than HSE06, and rev-vdW-DF2 starts from that."]}}, {"transition": "(+1/0)", "caution": "Some of these results are doubtful; see the notes after them.", "from_the_vacuum_eV": {"HSE06": -5.57, "screened hybrid": -5.7, "r²SCAN+rVV10": -5.65, "rev-vdW-DF2": -5.61, "r²SCAN+rVV10 with spin–orbit coupling": -5.69, "r²SCAN+rVV10 in the large cell": -5.7}, "above_the_valence_band_eV": {"HSE06": 0.61, "screened hybrid": 0.8, "r²SCAN+rVV10": 0.33, "rev-vdW-DF2": 0.15, "r²SCAN+rVV10 with spin–orbit coupling": 0.15, "r²SCAN+rVV10 in the large cell": 0.29}, "below_the_conduction_band_eV": {"HSE06": 0.6, "screened hybrid": 1.02, "r²SCAN+rVV10": 0.51, "rev-vdW-DF2": 0.31, "r²SCAN+rVV10 with spin–orbit coupling": 0.54, "r²SCAN+rVV10 in the large cell": 0.55}, "notes_on_the_results": {"caution": ["At the charge +1, r²SCAN+rVV10 has another shape or spin than HSE06, and rev-vdW-DF2 starts from that."]}}, {"transition": "(0/-1)", "from_the_vacuum_eV": {"HSE06": -5.55, "screened hybrid": -5.59, "r²SCAN+rVV10": -5.54, "rev-vdW-DF2": -5.46, "r²SCAN+rVV10 with spin–orbit coupling": -5.49, "r²SCAN+rVV10 in the large cell": -5.57}, "above_the_valence_band_eV": {"HSE06": 0.62, "screened hybrid": 0.91, "r²SCAN+rVV10": 0.45, "rev-vdW-DF2": 0.3, "r²SCAN+rVV10 with spin–orbit coupling": 0.34, "r²SCAN+rVV10 in the large cell": 0.42}, "below_the_conduction_band_eV": {"HSE06": 0.58, "screened hybrid": 0.91, "r²SCAN+rVV10": 0.39, "rev-vdW-DF2": 0.15, "r²SCAN+rVV10 with spin–orbit coupling": 0.34, "r²SCAN+rVV10 in the large cell": 0.42}}], "agreement_of_the_methods": "HSE06, r²SCAN+rVV10 and rev-vdW-DF2 agree on the sign of the formation energy from the elements, and span 0.40 eV, or 14% of the largest. HSE06, screened hybrid, r²SCAN+rVV10 and rev-vdW-DF2 agree on its charge at mid-gap, though a level lies close to there. From the vacuum, the 4 functionals' (+2/+1) levels span 0.06 eV, or 5% of HSE06's gap. From the vacuum, the 4 functionals' (+1/0) levels span 0.13 eV, or 11% of HSE06's gap. From the vacuum, the 4 functionals' (0/-1) levels span 0.13 eV, or 11% of HSE06's gap.", "states": [{"charge": 2, "method": "HSE06", "net_spin_μB": 1, "structure": "One Sb lies 0.56 Å outwards and 0.90 Å sideways from a site of Se, with 1 Se at 2.67 Å and 2 Zr at 3.05 and 3.23 Å. From it, that site's other neighbours are 1 Zr at 4.01 Å. The sheet bends by 0.4 Å across the cell.", "largest_moments_μB": ["Sb 0.45", "Se 0.09", "Zr 0.07", "Se 0.06"], "Bader_charges_e": ["Sb +0.06"], "one_electron_levels_in_the_gap_eV": {"HSE06": ["0.31: up, filled, 51% on Se, 30% on Sb, 19% on Zr", "1.11: down, empty, 46% on Zr, 35% on Se, 19% on Sb"], "r²SCAN+rVV10 with spin–orbit coupling": ["0.13: filled", "0.60: empty"]}, "charge_correction_eV": 1.66, "nearest_atoms": ["Sb 0.00 0.00 1.81", "Se 1.19 -2.32 1.27", "Zr -0.62 -1.63 -0.69", "Zr 1.42 1.79 -0.47", "Zr -2.72 1.87 -0.47", "Se 3.14 0.64 1.27", "Se -2.39 -2.51 1.18", "Se 1.25 3.76 1.32", "Se -2.46 3.77 1.34", "Se -4.25 0.65 1.29", "Se -0.62 2.83 -1.80", "Se 1.37 -0.42 -1.98", "Se -2.55 -0.38 -1.92"]}, {"charge": 1, "method": "HSE06", "net_spin_μB": 0, "structure": "One Sb lies 0.44 Å outwards and 0.65 Å sideways from a site of Se, with 1 Se at 2.71 Å and 3 Zr at 2.97, 3.02 and 3.62 Å. Of the host's atoms, these have drawn apart: Se–Zr from 2.69 to 3.15 Å. The sheet bends by 0.3 Å across the cell.", "Bader_charges_e": ["Sb -0.27"], "one_electron_levels_in_the_gap_eV": {"HSE06": ["0.35: filled, 44% on Se, 31% on Sb, 26% on Zr"], "r²SCAN+rVV10 with spin–orbit coupling": ["0.17: filled", "0.47: empty", "0.65: empty"]}, "charge_correction_eV": 0.41, "nearest_atoms": ["Sb 0.00 0.00 1.77", "Se 1.28 -2.36 1.39", "Zr 1.52 1.58 -0.30", "Zr -0.48 -1.74 -0.59", "Zr -2.49 1.61 -0.31", "Se 3.44 0.47 1.36", "Se -2.28 3.58 1.45", "Se -2.32 -2.78 1.23", "Se -4.13 0.41 1.37", "Se 1.45 3.64 1.41", "Se -0.45 2.65 -1.70", "Se 1.53 -0.59 -1.91", "Se -2.43 -0.56 -1.87"], "next_states_found": [{"higher_by_eV": {"HSE06": 0.07}, "net_spin_μB": 2, "structure": "One Sb lies 0.44 Å outwards from a site of Se, with 3 Zr at 3.14 Å. The sheet bends by 0.3 Å across the cell."}]}, {"charge": 0, "method": "HSE06", "net_spin_μB": 1, "structure": "One Sb lies 0.38 Å outwards and 0.08 Å sideways from a site of Se, with 3 Zr at 2.95 and 3.00 (×2) Å.", "largest_moments_μB": ["Sb 0.44", "Zr 0.09", "Zr 0.06", "Se 0.05"], "Bader_charges_e": ["Sb -0.66"], "one_electron_levels_in_the_gap_eV": {"HSE06": ["0.17: up, filled, 71% on Se, 15% on Sb, 13% on Zr", "0.25: up, filled, 61% on Se, 22% on Sb, 18% on Zr", "0.33: down, filled, 54% on Se, 25% on Sb, 21% on Zr", "0.90: down, empty, 34% on Se, 33% on Zr, 32% on Sb"], "r²SCAN+rVV10 with spin–orbit coupling": ["0.14: filled", "0.19: filled", "0.42: empty"]}, "nearest_atoms": ["Sb 0.00 0.00 1.87", "Zr -1.97 1.07 -0.12", "Zr -0.10 -2.19 -0.16", "Zr 1.84 1.11 -0.16", "Se 1.77 -3.20 1.50", "Se -1.92 3.21 1.52", "Se 3.70 0.00 1.48", "Se -3.84 -0.02 1.50", "Se 1.83 3.28 1.48", "Se -1.98 -3.28 1.48", "Se -0.09 2.20 -1.65", "Se 1.82 -1.10 -1.67", "Se -2.01 -1.11 -1.66"], "next_states_found": [{"higher_by_eV": {"HSE06": 0.43}, "net_spin_μB": 1, "structure": "One Sb lies 0.45 Å outwards and 0.65 Å sideways from a site of Se, with 1 Se at 2.71 Å and 3 Zr at 2.97, 3.02 and 3.63 Å. Of the host's atoms, these have drawn apart: Se–Zr from 2.69 to 3.17 Å. The sheet bends by 0.3 Å across the cell."}, {"higher_by_eV": {"HSE06": 0.49}, "net_spin_μB": 3, "structure": "One Sb lies 0.44 Å outwards from a site of Se, with 3 Zr at 3.13 Å. The sheet bends by 0.2 Å across the cell."}]}, {"charge": -1, "method": "HSE06", "net_spin_μB": 0, "structure": "One Sb lies 0.37 Å outwards from a site of Se, with 3 Zr at 2.85 Å.", "Bader_charges_e": ["Sb -0.95"], "one_electron_levels_in_the_gap_eV": {"HSE06": ["0.19 (×2): filled, 63% on Se, 19% on Sb, 18% on Zr"], "r²SCAN+rVV10 with spin–orbit coupling": ["0.16 (×2): filled"]}, "charge_correction_eV": 0.41, "nearest_atoms": ["Sb 0.00 0.00 2.02", "Zr 0.00 -2.14 0.15", "Zr 1.86 1.08 0.15", "Zr -1.86 1.08 0.15", "Se 1.88 -1.09 -1.45", "Se 0.00 2.18 -1.45", "Se -1.89 -1.09 -1.45", "Se 1.91 3.35 1.64", "Se -1.92 3.35 1.64", "Se 1.94 -3.33 1.64", "Se 3.85 -0.01 1.64", "Se -3.85 -0.01 1.64", "Se -1.94 -3.33 1.64"]}], "lowest_neutral_shapes_of_the_search": [{"method": "r²SCAN+rVV10, roughly, in the small cell", "above_the_lowest_eV": 0.0, "net_spin_μB": 1, "structure": "One Sb lies 0.40 Å outwards and 0.09 Å sideways from a site of Se, with 3 Zr at 2.98 (×2) and 3.01 Å."}, {"method": "r²SCAN+rVV10, roughly, in the small cell", "above_the_lowest_eV": 1.05, "net_spin_μB": 1, "structure": "One Sb lies 0.17 Å inwards and 0.28 Å sideways from a site of Se, with 1 Se at 2.82 Å and 3 Zr at 2.87 (×2) and 3.01 Å."}], "run_times": ["r²SCAN+rVV10 single point in our DFT code (36 atoms): 15 s on 4 vCPUs (AMD EPYC).", "r²SCAN+rVV10 rough relaxations of the search, up to eight in turn, in our DFT code, 17 runs (36 atoms): 28 to 946 s each on 4 vCPUs (AMD EPYC 9755).", "relaxations with a learned potential, and not DFT (36 atoms): 4 s on one shared H100.", "relaxations with the learned potential PET-MAD, and not DFT (36 atoms): 63 s on 16 vCPUs (AMD EPYC).", "r²SCAN+rVV10 single point in our DFT code, 6 runs (108 atoms): 42 to 212 s each on 16 vCPUs (AMD EPYC, AMD EPYC 9755, Intel Xeon 6975P-C).", "r²SCAN+rVV10 relaxation in our DFT code, 9 runs (108 atoms): 183 to 497 s each on 16 vCPUs (AMD EPYC 9755, Intel Xeon 6975P-C, Intel Xeon Platinum 8259CL).", "HSE06 single point in our DFT code (108 atoms): 16 s on one H200.", "HSE06 relaxation in our DFT code, 13 runs (108 atoms): 14 to 33 s each on one H100.", "HSE06 search for a lower electronic state in our DFT code, 5 runs (108 atoms): 40 to 62 s each on one H100.", "r²SCAN+rVV10 search for a lower electronic state in our DFT code, 5 runs (108 atoms): 456 to 799 s each on 16 vCPUs (AMD EPYC 9755, Intel Xeon 6975P-C).", "screened hybrid single point in our DFT code (108 atoms): 32 s on one H200.", "screened hybrid single point with a search for a lower electronic state in our DFT code, 4 runs (108 atoms): 56 to 151 s each on one H100.", "rev-vdW-DF2 single point in our DFT code (108 atoms): 57 s on 16 vCPUs (AMD EPYC).", "rev-vdW-DF2 relaxation with a search for a lower electronic state in our DFT code, 4 runs (108 atoms): 117 to 576 s each on 16 vCPUs (AMD EPYC 9755, Intel Xeon 6975P-C, Intel Xeon Platinum 8259CL).", "r²SCAN+rVV10 spin–orbit single point in our DFT code (108 atoms): 15 s on one H200.", "r²SCAN+rVV10 spin–orbit single point with a search for a lower electronic state in our DFT code, 4 runs (108 atoms): 21 to 66 s each on one H100.", "r²SCAN+rVV10 single point in our DFT code (192 atoms): 14 s on one H200.", "r²SCAN+rVV10 relaxation in our DFT code, 4 runs (192 atoms): 19 to 78 s each on one H100."]}